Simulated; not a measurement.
{"formula": "C24H20CuN14O6", "space_group": "P-1", "property": "band gap", "method": {"name": "HSE06, without phonons or spin–orbit coupling", "program": "dft", "known_error": "In our tests on nine magnetic oxides of copper, HSE06's gap was always wider than the measured one, by 1.4 eV on average."}, "notes": ["The least direct gap is taken within one spin.", "Excitations within a partly filled d shell can absorb light far below this gap.", "Coordinates of k are in the reciprocal axes of the conventional cell.", "The remaining notes are on the crystal's structure and ground state.", "r²SCAN+rVV10 can choose the wrong magnetic order, or give one to a crystal that really has none."], "caution": "The crystal's structure or ground state is in some doubt; see the notes after the results.", "structure": {"cell": {"a": 6.675, "b": 9.216, "c": 10.646, "alpha": 89.92, "beta": 98.58, "gamma": 105.1}, "sites": [["Cu", "1a", 0, 0, 0], ["C", "2i", 0.0207, 0.2114, 0.19], ["C", "2i", 0.2181, 0.271, 0.1449], ["C", "2i", 0.2501, 0.8474, 0.7116], ["C", "2i", 0.2538, 0.0704, 0.4264], ["C", "2i", 0.3048, 0.19, 0.5152], ["C", "2i", 0.3697, 0.3999, 0.1933], ["C", "2i", 0.4052, 0.8386, 0.6314], ["C", "2i", 0.4003, 0.0551, 0.3514], ["C", "2i", 0.4078, 0.6576, 0.9452], ["C", "2i", 0.4313, 0.2162, 0.0091], ["C", "2i", 0.4397, 0.5647, 0.852], ["C", "2i", 0.497, 0.7105, 0.4749], ["O", "2i", 0.0197, 0.2508, 0.7349], ["O", "2i", 0.0459, 0.5902, 0.1368], ["O", "2i", 0.1685, 0.8299, 0.1162], ["N", "2i", 0.0107, 0.3989, 0.3495], ["N", "2i", 0.0643, 0.7236, 0.1735], ["N", "2i", 0.0694, 0.7373, 0.72], ["N", "2i", 0.1007, 0.9225, 0.8539], ["N", "2i", 0.2482, 0.1807, 0.0532], ["N", "2i", 0.2674, 0.9605, 0.7929], ["N", "2i", 0.3533, 0.7233, 0.5455], ["H", "2i", -0.0089, 0.5173, 0.7146], ["H", "2i", 0.094, 0.6016, 0.5889], ["H", "2i", 0.1014, -0.0109, 0.413], ["H", "2i", 0.1959, 0.2074, 0.5759], ["H", "2i", 0.2628, 0.6332, 0.9848], ["H", "2i", 0.3175, 0.4652, 0.8151], ["H", "2i", 0.3366, 0.4684, 0.2653], ["H", "2i", 0.3637, 0.9661, 0.2788], ["H", "2i", 0.4487, 0.1417, 0.9352], ["H", "2i", 0.4509, 0.6148, 0.408]], "relaxed_in": "r²SCAN+rVV10", "starting_structure": "a measured one from the Crystallography Open Database"}, "values": {"band_gap_eV": 3.53, "gap_type": "between opposite spins", "valence_top_at": "zone-boundary point k = (0.5, 0, 0)", "conduction_bottom_at": "zone-boundary point k = (0, 0, 0.5)", "least_direct_gap_eV": 3.59, "least_direct_gap_at": "zone-boundary point k = (0.5, −0.5, 0)", "sizes_of_the_largest_moments_within_atomic_spheres_μB": {"Cu": 0.73}}, "ground_state": {"method": "r²SCAN+rVV10", "program": "dft", "energy_above_hull_meV_per_atom": 371, "band_gap_eV": 1.74, "magnetic_order": "ferromagnetic", "kind_of_order_is_decided_in_this_method": false}, "notes_on_the_results": {"notes": ["The valence top is in the minority spin, and the conduction bottom in the other.", "The remaining notes are on the crystal's structure and ground state.", "The magnetic order is undecided, since the lowest states are too close to rank with confidence."]}, "run_times": {"this_property": ["HSE06 single point with band energies (65 atoms, 12 k-points, bands at 6 k-points, spin-polarised): 1.9 min on 32 vCPUs (Intel Xeon)."]}}